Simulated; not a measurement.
{"formula": "Ag2InGaSe4", "space_group": "I-4", "property": "piezoelectric response", "method": {"name": "r²SCAN+rVV10, from the Berry phases and stresses of strained cells, the Born charges and the vibrations at Γ, at 0 K, with the response to a field in r²SCAN", "program": "dft", "known_error": "In our tests of r²SCAN on three crystals like wurtzite, d₃₃ was 2 to 20% from the measured one, and a soft crystal's coefficients, or those whose electrons' and atoms' parts largely cancel, can be much further off."}, "notes": ["The coefficients are the independent ones of one domain, in Voigt's notation, with x along a and y in the plane of a and b. e is for a held strain, and d for a free crystal.", "The remaining notes are on the crystal's structure and ground state.", "r²SCAN+rVV10 puts Cu's and Ag's filled d levels too high, so such a compound's gap is typically 0.6 to 1.1 eV too narrow, and can close."], "caution": "Some of these results are doubtful; see the notes after them.", "structure": {"cell": {"a": 6.051, "c": 11.37}, "sites": [["Ag", "2a", 0, 0, 0], ["Ag", "2c", 0, 0.5, 0.25], ["In", "2b", 0, 0, 0.5], ["Ga", "2d", 0, 0.5, 0.75], ["Se", "8g", 0.2316, 0.2642, 0.6312]], "relaxed_in": "r²SCAN+rVV10", "starting_structure": "a calculated one from the Materials Project"}, "values": {"largest_longitudinal_e_C_per_m2": null, "largest_longitudinal_d_pC_per_N": null, "largest_shear_d_pC_per_N": null, "size_of_hydrostatic_d_pC_per_N": null, "largest_longitudinal_g_mV_m_per_N": null, "largest_thickness_coupling_k2_percent": null, "largest_shear_thickness_coupling_k2_percent": null, "largest_clamped_film_e31f_C_per_m2": null, "largest_harvesting_figure_GPa": null, "e_C_per_m2": null, "d_pC_per_N": null}, "ground_state": {"method": "r²SCAN+rVV10", "program": "dft", "energy_above_hull_meV_per_atom": 1, "magnetic_order": "none"}, "notes_on_the_results": {"notes": ["The numbers that follow are only as calculated, and are too unsure to count as results. The response to a field didn't converge with the k-points. The DFT code puts the error of ε∞ at 0.69.", "Piezoelectric stress coefficients, with x along a and y in the plane of a and b: e₁₄ = 0.34, e₁₅ = −0.02, e₃₁ = −0.03 and e₃₆ = 0.11 C/m². Strain coefficients, for a free crystal, as calculated but too unsure to count: d₁₄ = 21.7, d₁₅ = −1.1, d₃₁ = −1.5 and d₃₆ = 5.0 pC/N.", "Elastic constants, with the atoms free and no field: C₁₁ = 71.6, C₁₂ = 51.8, C₁₃ = 51.6, C₃₃ = 65.3, C₄₄ = 15.5, C₆₆ = 22.3 and C₁₆ = 0.2 GPa.", "The longitudinal e is largest in size along (x, y, z) = (0.55, 0.60, 0.58), at +0.30 C/m². Of that, −0.71 comes from the electrons with the atoms held, and +1.01 from the atoms' shifts.", "A plate's most nearly longitudinal thickness vibration has a coupling k² of up to 1.1%, with the plate's normal along (x, y, z) = (0.54, 0.59, 0.59). Along it, the static permittivity with the cell held is 10.9, and the stiffness against stretching is 81 GPa. A shear thickness vibration's k² is too unsure to count as a result, since a small error in the forces would change it by more than a quarter.", "In a film that its substrate holds in the plane, the transverse coefficient e₃₁,f, which is the charge on its faces for a stretch in the plane, is up to 0.40 C/m² in size, with the film's normal along (x, y, z) = (0.51, 0.60, 0.61). The harvesting figure e₃₁,f²/ε is up to 1.6 GPa, with the normal along (x, y, z) = (0.51, 0.60, 0.62), where the film's relative permittivity is 11.0.", "The strain coefficients d are too unsure to count one by one, since together they would change by more than a quarter with C₁₁, C₂₂, … C₆₆ each 1 GPa stiffer and the vibrations stiffer by their likely error. Most of that change comes from the vibrations, the lowest of which is at 19 cm⁻¹. So stiffened, the largest shear coefficient would be 15.9 pC/N. The largest longitudinal d is less sensitive, and is 9.4 pC/N in size, with the field along (x, y, z) = (0.55, 0.61, 0.58). A plate's largest voltage coefficient g is less sensitive, and is 92.5 mV m/N in size, with the field along (x, y, z) = (0.54, 0.60, 0.58). The crystal isn't polar, so an equal pressure on all sides gives no polarisation.", "Those oversensitive figures came out as follows: the shear k² 7.1% and the largest shear coefficient 21.8 pC/N."]}, "run_times": {"this_property": ["r²SCAN+rVV10 finite-difference Γ-point phonons with their ground state (8 atoms, 200 k-points): 7.7 min on 16 vCPUs (AMD EPYC).", "r²SCAN DFPT permittivity and Born charges with their ground state (8 atoms, 200 k-points, 800-point k-mesh for the field's response in a reduced basis): 7.5 min on 16 vCPUs (Intel Xeon).", "r²SCAN DFPT permittivity and Born charges with their ground state (8 atoms, 800 k-points, 2,560-point k-mesh for the field's response in a reduced basis): 11 min on 32 vCPUs (AMD EPYC).", "r²SCAN+rVV10 single point with Berry-phase polarisation, 5 runs (8 atoms, 8×8×8 k-mesh): 34 s to 2.4 min each on 16 vCPUs, summing to 6.4 min.", "Together these used 12 vCPU-hours."]}}